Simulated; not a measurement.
{"formula": "C20H14F4I2N4O2", "space_group": "P-1", "property": "relaxed structure and formation energy", "method": {"name": "r²SCAN+rVV10", "program": "dft", "known_error": "On molecular and organic crystals with hydrogen in our tests, none with a Hubbard U, it put 14 formation energies 0.1 eV per atom below their measured enthalpies, and made volumes 5% too small, on average. Its competing phases and elements may have used any of our builds. Put on one zero, their energies agreed within 0.13 meV per atom in nine of ten, but about one magnetic run in fifty ended in another state."}, "notes": ["The values with spin–orbit coupling rest on a further run, with no atom moved. All the others leave it out.", "The hull is built from a list of measured and predicted phases of these elements, in the same method. Most of those were relaxed by a learned potential and then loosely by DFT, which in a few left the potential's cell as it was.", "The formation energy leaves out zero-point energy, which matters with so much hydrogen, and in our tests those of compounds rich in N–H bonds lay 0.06 to 0.19 eV per atom below their measured enthalpies.", "The cohesive energy is relative to free atoms, and not to free molecules.", "An organic compound can lie far above the hull and still keep, since its bonds change only over high barriers.", "The groups are judged by their atoms' distances, and leave out bonds to metals.", "A label such as C1 counts that element's sites, in the structure's order.", "The formation energy is relative to graphite, H₂ molecules, O₂ molecules, N₂ molecules, solid I₂ and F₂ molecules.", "Our list of phases has no other structure of this formula, so none was compared.", "In a crystal of molecules, the gap in r²SCAN+rVV10 was typically 35 to 45% narrower than by G₀W₀ in our tests."], "structure": {"cell": {"a": 4.989, "b": 9.965, "c": 10.913, "alpha": 78.78, "beta": 79.46, "gamma": 84.09}, "sites": [["C", "2i", 0.0563, 0.4988, 0.43], ["C", "2i", 0.0666, 0.5283, 0.7683], ["C", "2i", 0.0776, 0.3896, 0.8527], ["C", "2i", 0.0902, 0.1478, 0.0207], ["C", "2i", 0.0866, 0.9421, 0.3941], ["C", "2i", 0.1233, 0.1121, 0.5138], ["C", "2i", 0.1241, 0.6424, 0.0422], ["C", "2i", 0.2132, 0.0556, 0.4056], ["C", "2i", 0.2938, 0.2917, 0.8322], ["C", "2i", 0.2996, 0.1692, 0.9175], ["H", "2i", 0.0881, 0.0536, 0.09], ["H", "2i", 0.136, 0.4196, 0.2122], ["H", "2i", 0.2142, 0.5914, 0.7882], ["H", "2i", 0.2982, 0.5696, 0.0237], ["H", "2i", 0.3298, 0.5271, 0.5911], ["H", "2i", 0.4553, 0.3125, 0.7512], ["H", "2i", 0.4646, 0.0911, 0.9045], ["O", "2i", 0.2984, 0.5154, 0.385], ["N", "2i", 0.1187, 0.7599, 0.9592], ["N", "2i", 0.1312, 0.5238, 0.6344], ["I", "2i", 0.49, 0.8554, 0.7425], ["F", "2i", 0.1594, 0.8841, 0.2908], ["F", "2i", 0.2412, 0.2194, 0.5326]], "relaxed_in": "r²SCAN+rVV10", "before_relaxation": {"source": "a measured one from the Crystallography Open Database", "space_group": "P-1", "cell": {"a": 5.03, "b": 10.231, "c": 11.1, "alpha": 78.06, "beta": 79.05, "gamma": 83.87}, "sites": [["C", "2i", 0.0576, 0.4991, 0.4306], ["C", "2i", 0.0614, 0.526, 0.7658], ["C", "2i", 0.0724, 0.39, 0.8503], ["C", "2i", 0.0822, 0.1542, 0.0169], ["C", "2i", 0.0847, 0.9458, 0.395], ["C", "2i", 0.1194, 0.109, 0.5134], ["C", "2i", 0.1244, 0.6396, 0.0449], ["C", "2i", 0.2082, 0.0565, 0.4059], ["C", "2i", 0.2817, 0.294, 0.8295], ["C", "2i", 0.2864, 0.174, 0.9141], ["H", "2i", 0.0864, 0.0717, 0.0748], ["H", "2i", 0.1233, 0.4302, 0.2165], ["H", "2i", 0.19, 0.582, 0.7855], ["H", "2i", 0.2711, 0.5746, 0.0313], ["H", "2i", 0.2955, 0.5311, 0.5939], ["H", "2i", 0.4206, 0.3101, 0.7582], ["H", "2i", 0.428, 0.1064, 0.9015], ["O", "2i", 0.2995, 0.5133, 0.3871], ["N", "2i", 0.1209, 0.754, 0.9615], ["N", "2i", 0.1274, 0.5207, 0.6329], ["I", "2i", 0.4994, 0.8541, 0.7411], ["F", "2i", 0.1575, 0.8911, 0.2923], ["F", "2i", 0.2345, 0.2157, 0.5298]]}}, "values": {"formation_energy_eV_per_atom": -0.244, "energy_above_hull_meV_per_atom": 325, "cohesive_energy_eV_per_atom": 4.99, "band_gap_eV": 3.39, "gap_is_direct": false, "least_direct_gap_eV": 3.59, "density_g_per_cm3": 2.14, "volume_Å3_per_atom": 11.35, "magnetic_order": "none", "formation_energy_with_spin_orbit_eV_per_atom": -0.243, "band_gap_with_spin_orbit_eV": 3.34, "least_direct_gap_with_spin_orbit_eV": 3.53, "covalent_groups_of_non_metals_per_formula_unit": {"C14H14N4O2": 1, "C6F4I2": 1}, "dimensions_of_bonding": 0, "is_polar": false, "nearest_neighbours_Å": {"H–N": 1.02, "C–H": 1.08, "C–O": 1.23, "C–N": 1.33, "C–F": 1.34, "C–C": 1.39, "C–I": 2.1}, "neighbours": {"C1": "1 O at 1.23 Å, 1 N at 1.33 Å (O–C–N 125°) and 1 C at 1.53 Å", "C2": "2 H at 1.09 Å (108° apart), 1 N at 1.45 Å and 1 C at 1.51 Å (N–C–C 114°)", "C3": "3 C (2 at 1.39 and 1 at 1.51 Å)", "C4 and C7": "1 H at 1.09 Å, 1 N at 1.33 to 1.34 Å and 1 C at 1.39 Å (N–C–C 123 to 124°)", "C5 and C6": "1 F at 1.34 Å and 2 C at 1.39 Å", "C8": "2 C at 1.39 Å (117° apart) and 1 I at 2.10 Å", "C9 and C10": "1 H at 1.08 Å and 2 C at 1.39 Å (C–C–C 119°)", "H1, H2, H3, H4, H6 and H7": "1 C at 1.08 to 1.09 Å", "H5": "1 N at 1.02 Å, facing 1 O at 1.91 Å (N–H···O 145°)", "O": "1 C at 1.23 Å", "N1": "2 C at 1.33 and 1.34 Å (118° apart)", "N2": "1 H at 1.02 Å and 2 C at 1.33 and 1.45 Å (C–N–C 122°)", "I": "1 C at 2.10 Å", "F1 and F2": "1 C at 1.34 Å"}, "lowest_mixture_of_other_formulas": [{"formula": "C", "share_of_atoms": 0.413}, {"formula": "NH4HF2", "space_group": "Pmna", "share_of_atoms": 0.348, "formation_energy_eV_per_atom": -1.183, "structure_is_from": "the Materials Project"}, {"formula": "NH4I3", "space_group": "Pnma", "share_of_atoms": 0.087, "formation_energy_eV_per_atom": -0.387, "structure_is_from": "the Materials Project"}, {"formula": "CO2", "space_group": "Pa-3", "share_of_atoms": 0.065, "formation_energy_eV_per_atom": -1.384, "structure_is_from": "the Materials Project"}, {"formula": "NH4I", "space_group": "P4/nmm", "share_of_atoms": 0.065, "formation_energy_eV_per_atom": -0.499, "structure_is_from": "the Materials Project"}, {"formula": "N2", "space_group": "P4_2/mnm", "share_of_atoms": 0.022, "formation_energy_eV_per_atom": -0.047, "structure_is_from": "the Materials Project"}], "energy_above_that_mixture_meV_per_atom": 325}, "measured": ["Measured at 150 K: a = 5.030 Å, b = 10.231 Å, c = 11.100 Å, α = 78.06°, β = 79.05° and γ = 83.87° (Crystal Structure Report Archive 828, 2001; COD 1519338). The relaxed volume is 4.6% smaller. In the measured cell, the relaxed fractional coordinates put every atom but H within 0.09 Å of its measured place, and every H within 0.24 Å. A measured place of H is often rough, above all where it was found with X-rays, which hardly see H and put it too near the atom that it is bonded to.", "Measured: volume 11.90 Å³/atom (150 K, diffraction)."], "notes_on_the_results": {"notes": ["DFT reaches this structure both by itself and after a learned potential has taken the relaxation's first steps. No distortion of lower symmetry was looked for, except any that an order of spins or orbitals brings, so the crystal may be unstable against one.", "The strongest bonds, judged by their lengths, form separate C₁₄H₁₄O₂N₄ and C₆I₂F₄ groups, and the shortest contact between those is H–O at 1.91 Å. That joins two of one kind of part, and not parts of different kinds. Between atoms other than H it is N–I at 2.80 Å.", "No moments survive from a start with parallel spins.", "The band gap is indirect, from the zone-boundary point k = (0.5, 0, 0.5) to the zone-boundary point k = (0, 0, 0.5). The least direct gap lies at the zone-boundary point k = (0, 0, 0.5). Here k is in the reciprocal axes of the conventional cell."]}, "run_times": {"relaxation_and_ground_state": ["The learned potential PET-MAD, first guess at the structure, which DFT may not use (46 atoms): 37 s on 4 vCPUs (AMD EPYC).", "r²SCAN+rVV10 single point, 3 runs (46 atoms): from 5 s (12 k-points) to 13 s (20 k-points, spin-polarised) on 16 vCPUs (AMD EPYC), summing to 28 s.", "r²SCAN+rVV10 relaxation, 4 runs (46 atoms): from 10 s (20 k-points, 2 steps) to 53 s (20 k-points, 16 steps) on 16 vCPUs (AMD EPYC), summing to 1.8 min.", "r²SCAN+rVV10 single point with band energies, 2 runs (46 atoms, 20 k-points): 17 s (bands at 45 k-points) and 19 s (bands at 99 k-points) on 16 vCPUs (AMD EPYC).", "r²SCAN+rVV10+SOC single point with band energies (46 atoms, 12 k-points, bands at 12 k-points): 22 s on 16 vCPUs (AMD EPYC).", "Together these used 54 vCPU-minutes."]}}